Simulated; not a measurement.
{"formula": "Y2Pt3Zn", "space_group": "Fmmm", "property": "relaxed structure and formation energy", "method": {"name": "r²SCAN", "program": "our DFT code", "known_error": "On alloys and other crystals with few anions or none in our tests, it missed measured formation enthalpies by 0.05 eV per atom and volumes by 1.5% on average. Its competing phases and elements may have used any of our builds. Put on one zero, their energies agreed within 0.13 meV per atom in nine of ten, but about one magnetic run in fifty ended in another state."}, "notes": ["The values with spin–orbit coupling rest on a further run, with no atom moved. All the others leave it out. In our tests on six compounds, our DFT code and VASP differed by 0.01 eV per atom on average in the coupling's effect on the formation energy.", "The hull is built from a list of measured and predicted phases of these elements, in the same method. Most of those were relaxed by a learned potential and then loosely by DFT, which in a few left the potential's cell as it was.", "In our tests the cohesive energies of 22 transition metals missed by 0.4 eV per atom on average, and a compound carries its elements' errors in proportion.", "The states at the Fermi level are averaged over about 0.1 eV.", "A label such as Y1 counts that element's sites, in the structure's order.", "The formation energy is relative to hcp Y (ferromagnetic in r²SCAN, unlike the real metal; the moments lower that metal by about 40 meV per Y atom), fcc Pt and hcp Zn."], "values": {"formation_energy_eV_per_atom": -1.037, "energy_above_hull_meV_per_atom": 120, "cohesive_energy_eV_per_atom": 5.5, "band_gap_eV": 0.0, "states_at_fermi_level_per_eV_per_atom": 0.62, "unenhanced_sommerfeld_coefficient_mJ_per_K2_per_mol_of_atoms": 1.47, "density_g_per_cm3": 11.39, "volume_Å3_per_atom": 20.14, "magnetic_order": "none", "formation_energy_with_spin_orbit_eV_per_atom": -1.009, "band_gap_with_spin_orbit_eV": 0.0, "states_at_fermi_level_with_spin_orbit_per_eV_per_atom": 0.68, "dimensions_of_bonding": 3, "is_polar": false, "nearest_neighbours_Å": {"Pt–Zn": 2.45, "Y–Pt": 3.01}, "neighbours": {"Y1": "8 Pt (4 at 3.01 and 4 at 3.18 Å), 4 Zn at 3.09 Å and 2 Y at 3.59 Å", "Y2": "10 Pt (4 at 3.05, 4 at 3.11 and 2 at 3.34 Å), 2 Zn at 3.17 Å and 2 Y at 3.58 and 3.60 Å", "Pt1": "1 Zn at 2.46 Å, 2 Pt at 2.65 Å and 6 Y (4 at 3.01 and 2 at 3.34 Å)", "Pt2": "1 Zn at 2.45 Å, 2 Pt at 2.64 and 2.65 Å and 6 Y (2 at 3.05, 2 at 3.11 and 2 at 3.18 Å)", "Zn": "3 Pt (2 at 2.45 and 1 at 2.46 Å) and 6 Y (4 at 3.09 and 2 at 3.17 Å)"}, "lowest_mixture_of_other_formulas": [{"formula": "Y6Pt13Zn4", "space_group": "Im-3m", "share_of_atoms": 0.548, "formation_energy_eV_per_atom": -1.118, "structure_is_by_analogy": true}, {"formula": "YPt", "space_group": "Pnma", "share_of_atoms": 0.238, "formation_energy_eV_per_atom": -1.351, "structure_is_from": "the Materials Project"}, {"formula": "YPtZn", "space_group": "Pnma", "share_of_atoms": 0.214, "formation_energy_eV_per_atom": -1.04, "structure_is_by_analogy": true}], "energy_above_that_mixture_meV_per_atom": 120}, "structure": {"cell": {"a": 7.177, "b": 8.528, "c": 15.791}, "sites": [["Y", "8f", 0.25, 0.25, 0.25], ["Y", "8g", 0.2493, 0, 0], ["Pt", "8i", 0, 0, 0.1786], ["Pt", "16m", 0, 0.2553, 0.0835], ["Zn", "8i", 0, 0, 0.3347]], "relaxed_in": "r²SCAN", "before_relaxation": {"source": "a guess, made by putting other elements into a known structure and scaling its cell", "space_group": "Fmmm", "cell": {"a": 7.929, "b": 8.429, "c": 14.527}, "sites": [["Y", "8f", 0.25, 0.25, 0.25], ["Y", "8g", 0.2447, 0, 0], ["Pt", "8i", 0, 0, 0.1653], ["Pt", "16m", 0, 0.2469, 0.0826], ["Zn", "8i", 0, 0, 0.3343]]}}, "notes_on_the_results": {"notes": ["DFT reaches this structure both by itself and after a learned potential has taken the relaxation's first steps. No distortion of lower symmetry was looked for, except any that an order of spins or orbitals brings, so the crystal may be unstable against one.", "Another structure of this formula, one from Alexandria in space group P6_3/mmc, lies 82 meV per atom below the crystal. That structure has a formation energy of −1.119 eV per atom and 18.4 Å³ per atom, and is listed with 12 atoms in its primitive cell. On its own mesh of k-points, that structure's gap is zero in r²SCAN.", "No lower state came from starting with parallel or opposed spins."]}, "run_times": {"relaxation_and_ground_state": ["The learned potential PET-MAD, first guess at the structure, which DFT may not use (12 atoms): 12 s on 4 vCPUs (AMD EPYC).", "Our DFT code, r²SCAN single point, 9 runs (12 atoms): from 9 s (192 k-points, light settings) to 61 s (147 k-points, spin-polarised, light settings) on 4 vCPUs, summing to 2.9 min.", "Our DFT code, r²SCAN single point, 5 runs: from 10 s (12 atoms, 384 k-points) to 33 s (24 atoms, 96 k-points, spin-polarised, light settings) on 16 vCPUs (Intel Xeon), summing to 2.0 min.", "Our DFT code, r²SCAN relaxation, 2 runs (12 atoms): 20 s (189 k-points, 9 steps) and 85 s (384 k-points, 5 steps) on 16 vCPUs.", "Our DFT code, r²SCAN relaxation, 2 runs (12 atoms, 75 k-points): 13 s (2 steps) and 17 s (8 steps) on 4 vCPUs.", "Our DFT code, r²SCAN single point with band energies (12 atoms, 189 k-points, bands at 160 k-points): 21 s on 16 vCPUs (Intel Xeon).", "Our DFT code, r²SCAN single point with density of states (12 atoms, 96 k-points, 768-point k-mesh for the density of states): 20 s on 16 vCPUs (Intel Xeon).", "Our DFT code, r²SCAN+SOC single point with density of states (12 atoms, 96 k-points, 768-point k-mesh for the density of states): 28 s on 16 vCPUs (AMD EPYC).", "Together these used 93 vCPU-minutes."]}}